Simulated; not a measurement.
{"material": "amorphous Al₆₇Si₂₁Ca₁₂ oxynitride with 24% N", "family": "silicate glasses and oxynitrides", "design": {"base": "Al", "second": "Ca", "second_percent": 12, "third": "Si", "third_percent": 21, "fourth": null, "fourth_percent": 0, "nitrogen": 24}, "nominal_atomic_percent": {"Al": 28.16, "Ca": 5.04, "N": 13.91, "O": 44.06, "Si": 8.83}, "method": "One cell of this glass, which learned potentials quenched from the melt and DFT then relaxed. One cell's values scatter about the glass's. Springs kept the hot anions from pairing. So fast a quench leaves more disorder than a real glass has, and the composition may really crystallise or unmix. VASP then calculated the cells in r²SCAN+rVV10 at one k-point, without spin. A cell counts as relaxed if no force is over 0.15 eV/Å. A learned potential proposes how the ions follow a strain or a field, and directions in which it slides are pinned. That can leave one cell's modulus a fifth too high. The moduli are Voigt's averages, an upper bound. Neighbours are counted within 1.32 times the cation's usual distance to its three nearest anions, and their means are over the cations. The mean bond length averages each kind of bond's median. The formation energy is from the elements' crystals and molecules, whose runs had their own cutoff and k-meshes, with no correction. The electrons' responses are plain r²SCAN's. The spectrum is of independent electrons on a finer mesh, with the empty bands raised by HSE06's shift. Tauc's line is fitted where α is 30,000 to 200,000 per cm, and no gap is given where it ends well below the cells' lowest transitions. The index is at 633 nm, from ε∞ in a finite field, with that spectrum's dispersion.", "check_against_measurements": {"summary": "Against measurements on dense films and bulk glasses of oxides and oxynitrides, this method's mean error, and its root-mean-square error in a change, were: density 1% low and 5% (45 cases); Young's modulus 18% low and 21% (29 cases); index 1% high and 3% (34 cases); dielectric constant κ 3% low and 37% (76 cases); Tauc gap 13% low and 23% (31 cases, and 1 with no value). Over amorphous materials of all sorts, they were 1% high and 2% for 50 bond lengths, and 1% high and 13% for 53 coordination numbers. No formation energy or thermal conductivity was compared.", "properties": {"density": {"bar": "met", "least_change_taken_as_resolved": "12%"}, "Young's modulus": {"bar": "missed, with an error in a change of 21% (23% among films), against a bar of 11% and 64% for predicting no change", "least_change_taken_as_resolved": "26%"}, "refractive index": {"bar": "missed, with an error in a change of 4.1% among films, against a bar of 3.5% and 19% for predicting no change", "least_change_taken_as_resolved": "7%"}, "dielectric constant κ": {"bar": "missed, with an error in a change of 37% (45% among films), against a bar of 15% and 90% for predicting no change", "least_change_taken_as_resolved": "57%"}, "Tauc gap": {"bar": "missed, with an error in a change of 23%, against a bar of 9% and 39% for predicting no change", "least_change_taken_as_resolved": "26%"}, "mean bond length": {"bar": "missed, with an error in a change of 2.7% among films, against a bar of 2% and 22% for predicting no change", "least_change_taken_as_resolved": "4%"}, "mean coordination number": {"bar": "missed, with an error in a change of 13% (15% among films), against a bar of 10% and 69% for predicting no change", "least_change_taken_as_resolved": "17%"}}}, "atoms_in_the_cell": {"Al": 28, "Ca": 5, "N": 14, "O": 44, "Si": 9}, "density_g_per_cm3": 2.923, "youngs_modulus_gpa": 130.9, "mean_coordination": 4.5, "mean_bond_length_angstrom": 1.9, "formation_energy_ev_per_atom": -2.681, "static_dielectric_constant": 9.282, "refractive_index": 1.737, "tauc_gap_ev": 4.913, "bulk_modulus_gpa": 90.993, "shear_modulus_gpa": 51.934, "electronic_dielectric_constant": 2.958, "hse06_gap_between_levels_at_gamma_ev": 4.346, "failures": [], "structure_from_the_learned_potential": {"cubic_cell_side_angstrom": 10.639, "positions_angstrom": {"Al": [[7.597, 2.502, 9.658], [6.116, 2.423, 4.043], [6.009, 6.957, 0.433], [0.452, 8.76, 0.24], [8.681, 1.197, 4.539], [2.341, 10.592, 0.932], [4.889, 8.031, 6.974], [7.083, 4.493, 0.854], [9.597, 1.952, 7.411], [4.951, 9.836, 1.293], [5.829, 7.921, 4.001], [3.531, 9.734, 9.24], [8.193, 10.051, 0.194], [1.969, 2.942, 5.315], [7.465, 3.163, 6.797], [10.305, 9.734, 6.245], [2.022, 5.568, 5.655], [7.271, 10.124, 2.785], [8.545, 8.58, 5.077], [4.472, 4.682, 6.937], [2.977, 6.536, 8.189], [7.736, 8.241, 8.226], [4.161, 4.936, 10.166], [3.349, 0.916, 3.709], [4.557, 2.066, 0.412], [1.263, 5.905, 2.586], [7.495, 1.916, 1.403], [8.596, 6.183, 3.206]], "Ca": [[2.301, 2.508, 8.841], [5.904, 0.049, 6.105], [2.183, 8.59, 3.803], [10.39, 2.698, 2.203], [9.861, 6.293, 7.132]], "N": [[4.661, 8.195, 0.524], [3.991, 0.345, 10.618], [9.251, 3.668, 6.826], [7.663, 6.37, 1.399], [9.016, 8.561, 6.874], [7.68, 8.388, 10.114], [2.18, 9.025, 10.427], [1.996, 2.213, 3.693], [6.173, 4.25, 7.348], [6.267, 2.634, 0.25], [8.756, 1.338, 0.075], [5.275, 5.247, 1.101], [8.732, 9.094, 1.872], [10.28, 9.013, 4.443]], "O": [[1.155, 9.893, 7.082], [9.629, 0.779, 6.099], [3.849, 2.204, 2.06], [7.58, 7.45, 4.138], [0.024, 1.72, 8.78], [6.219, 8.923, 7.667], [3.523, 3.32, 10.429], [7.749, 4.346, 9.629], [8.29, 3.518, 1.703], [7.182, 2.092, 5.446], [5.766, 9.242, 2.849], [9.649, 0.612, 3.072], [2.977, 6.374, 10.037], [5.021, 6.524, 3.525], [2.242, 7.156, 1.758], [7.79, 6.443, 7.996], [0.739, 9.539, 1.903], [3.315, 10.259, 2.434], [1.482, 4.19, 1.91], [6.686, 0.003, 1.066], [1.828, 6.438, 4.213], [10.197, 6.164, 2.587], [10.133, 7.345, 0.135], [4.804, 1.43, 4.55], [1.057, 1.202, 0.437], [1.835, 1.826, 6.638], [3.186, 4.163, 5.825], [7.7, 10.127, 4.59], [0.735, 4.259, 5.36], [5.039, 8.667, 5.362], [9.474, 2.814, 4.242], [5.683, 5.991, 9.436], [6.054, 4.051, 3.477], [3.534, 4.543, 3.16], [3.46, 0.265, 7.819], [2.776, 10.489, 5.114], [1.536, 6.308, 7.178], [4.252, 6.409, 6.733], [8.993, 5.402, 4.813], [7.846, 1.875, 8.045], [3.496, 4.696, 8.405], [7.199, 1.375, 3.061], [3.601, 8.274, 8.182], [10.069, 9.969, 10.044]], "Si": [[2.329, 0.238, 6.623], [5.0, 5.112, 2.793], [10.338, 0.943, 10.177], [10.055, 9.678, 2.889], [9.717, 4.03, 5.245], [6.856, 5.257, 8.543], [8.634, 7.613, 0.72], [3.063, 7.66, 0.449], [2.704, 3.292, 2.583]]}}, "structure_relaxed_by_dft": {"cubic_cell_side_angstrom": 10.621, "positions_angstrom": {"Al": [[7.586, 2.498, 9.649], [6.103, 2.424, 4.044], [6.023, 6.95, 0.434], [0.466, 8.726, 0.257], [8.661, 1.184, 4.548], [2.348, 10.578, 0.907], [4.867, 8.028, 6.953], [7.062, 4.47, 0.869], [9.582, 1.93, 7.409], [4.95, 9.816, 1.284], [5.806, 7.919, 4.0], [3.535, 9.728, 9.19], [8.183, 10.019, 0.199], [1.973, 2.932, 5.298], [7.459, 3.149, 6.794], [10.321, 9.708, 6.248], [2.03, 5.564, 5.638], [7.268, 10.105, 2.794], [8.528, 8.576, 5.099], [4.48, 4.683, 6.897], [2.976, 6.523, 8.176], [7.73, 8.217, 8.227], [4.167, 4.938, 10.152], [3.334, 0.925, 3.668], [4.527, 2.058, 0.378], [1.245, 5.902, 2.572], [7.46, 1.888, 1.399], [8.556, 6.169, 3.223]], "Ca": [[2.204, 2.731, 8.786], [5.835, 0.068, 6.119], [2.209, 8.57, 3.78], [10.356, 2.682, 2.212], [9.847, 6.291, 7.088]], "N": [[4.66, 8.164, 0.541], [3.995, 0.332, 10.57], [9.248, 3.652, 6.834], [7.648, 6.343, 1.424], [9.018, 8.554, 6.892], [7.653, 8.345, 10.124], [2.181, 9.016, 10.387], [1.971, 2.22, 3.666], [6.17, 4.241, 7.347], [6.245, 2.629, 0.243], [8.737, 1.323, 0.075], [5.268, 5.231, 1.095], [8.719, 9.067, 1.88], [10.266, 8.992, 4.459]], "O": [[1.189, 9.89, 7.097], [9.636, 0.771, 6.091], [3.82, 2.193, 2.029], [7.556, 7.446, 4.155], [0.03, 1.72, 8.778], [6.217, 8.889, 7.648], [3.493, 3.327, 10.4], [7.738, 4.339, 9.627], [8.272, 3.484, 1.698], [7.165, 2.082, 5.446], [5.758, 9.233, 2.846], [9.616, 0.599, 3.07], [2.964, 6.358, 10.017], [5.001, 6.521, 3.519], [2.216, 7.15, 1.737], [7.798, 6.425, 7.986], [0.745, 9.507, 1.913], [3.317, 10.242, 2.408], [1.449, 4.19, 1.883], [6.684, 0.005, 1.066], [1.825, 6.43, 4.196], [10.164, 6.169, 2.61], [10.117, 7.316, 0.142], [4.772, 1.446, 4.537], [1.042, 1.197, 0.469], [1.883, 1.83, 6.643], [3.189, 4.152, 5.802], [7.682, 10.114, 4.602], [0.739, 4.253, 5.355], [4.998, 8.675, 5.347], [9.449, 2.802, 4.247], [5.677, 5.989, 9.419], [6.039, 4.054, 3.481], [3.511, 4.54, 3.126], [3.587, 0.198, 7.695], [2.735, 10.48, 5.058], [1.53, 6.277, 7.173], [4.241, 6.405, 6.69], [8.957, 5.385, 4.825], [7.832, 1.856, 8.041], [3.508, 4.705, 8.376], [7.174, 1.366, 3.065], [3.599, 8.24, 8.177], [10.055, 9.938, 10.045]], "Si": [[2.367, 0.238, 6.591], [4.984, 5.111, 2.779], [10.318, 0.934, 10.172], [10.044, 9.646, 2.902], [9.703, 4.017, 5.253], [6.851, 5.25, 8.536], [8.624, 7.58, 0.75], [3.063, 7.656, 0.438], [2.677, 3.287, 2.551]]}}, "run_times": ["melt and quench on the learned potential PET-MAD-S 1.6 (with VASP's single points, to correct its pressure), 6 runs (95 to 100 atoms): 6,414 to 9,027 s each on 4 vCPUs (AMD EPYC).", "r²SCAN+rVV10 relaxation in VASP, 6 runs (95 to 100 atoms): 186 to 1,218 s each on 16 vCPUs (AMD EPYC, Intel Xeon).", "r²SCAN response to a field in VASP, 4 runs (100 atoms): 798 to 1,805 s each on 16 vCPUs (AMD EPYC, Intel Xeon).", "r²SCAN+rVV10 force constants in VASP, 4 runs (100 atoms): 561 to 1,058 s each on 16 vCPUs (AMD EPYC).", "r²SCAN+rVV10 elastic constants in VASP, 6 runs (95 to 100 atoms): 649 to 1,163 s each on 16 vCPUs (AMD EPYC, Intel Xeon).", "HSE06 levels in VASP, 4 runs (100 atoms): 93 to 174 s each on 16 vCPUs (AMD EPYC, Intel Xeon).", "r²SCAN optical spectrum in VASP, 4 runs (100 atoms): 603 to 1,167 s each on 16 vCPUs (AMD EPYC, Intel Xeon)."]}